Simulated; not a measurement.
{"formula": "KCuZrSe3", "space_group": "Cmcm", "property": "point defect", "of": {"defect": "Al on Zr's site"}, "method": {"name": "HSE06 supercell at one k-point, with the atoms held where r²SCAN left them after a search in PBEsol, and corrected for its size", "program": "VASP 6.6.1, with our DFT code for the band gap and the permittivities, and pydefect 0.10.1 for the correction"}, "notes": ["Charges from +1 to −1 were calculated, in a supercell of 60 atoms whose images lie 10.2 Å apart. There, at one mean-value k-point, away from Γ, VASP relaxed eight defect structures with PBEsol, and then, with r²SCAN, the best at each charge that the defect held. A relaxation stops, often at its first step in the second functional, once it is predicted to gain under 4 meV more in the first or 8 meV in the second, and that gain is counted. One that runs out of steps may have up to 50 meV left. The size correction (after Kumagai and Oba) uses a static permittivity of 8 to 137 by axis, from our DFT code's perturbation theory with r²SCAN. That functional gives this crystal a direct gap of only 0.51 eV, so the permittivity is a rough one, from a coarse k-mesh that avoids the points of high symmetry.", "Only the nearest neighbours are listed, so longer bonds may be left out.", "A shallow level's depth isn't the hybrid's own, since the model takes its mass and permittivity from the study in r²SCAN.", "The remaining notes are on the crystal's structure and ground state.", "r²SCAN puts Cu's and Ag's filled d levels too high, so such a compound's gap is typically 0.6 to 1.1 eV too narrow, and can close."], "caution": "Some of these results are doubtful; see the notes after them.", "structure": {"cell": {"a": 3.898, "b": 14.682, "c": 10.206}, "sites": [["K", "4c", 0, 0.2519, 0.25], ["Cu", "4c", 0, 0.5328, 0.25], ["Zr", "4a", 0, 0, 0], ["Se", "4c", 0, 0.9328, 0.25], ["Se", "8f", 0, 0.3765, 0.5541]], "relaxed_in": "r²SCAN", "starting_structure": "a calculated one from the Materials Project"}, "values": {"host_band_gap_eV": 1.01, "stable_charges": [0, -1], "transition_levels": [{"charges": "0/-1", "above_valence_band_eV": 0.0, "below_conduction_band_eV": 1.01, "kind": "shallow acceptor"}]}, "ground_state": {"method": "r²SCAN", "program": "our DFT code", "energy_above_hull_meV_per_atom": 0, "magnetic_order": "none"}, "notes_on_the_results": {"notes": ["VASP then ran HSE06 on two of the defect's structures and on the perfect cell, with the atoms held. Those are the states that were stable in r²SCAN or might become so, and the hybrid hasn't tested any other charge. The valence-band top is the perfect cell's highest level, moved by r²SCAN's step from its k-point to the true top, and the gap of 1.0 eV is HSE06's by our DFT code.", "As the Fermi level rises through the gap, the defect's charge goes from 0 to −1. (0/−1) is shallow: no deeper state of its hole was found, and a hydrogen-like model with a calculated band mass of 0.44 free-electron masses binds it by under 0.01 eV. No positive state was found to be stable in the gap.", "Counting from the valence-band top, the study from r²SCAN's energies, in the same gap, has (0/−1) shallow, under 0.01 eV from the valence-band top by a hydrogen-like model.", "At a charge of −1, it has 6 Se at 2.60 to 2.66 Å and 4 Cu at 3.39 Å, where Zr had 6 Se at 2.72 Å and 4 Cu at 3.25 Å.", "In HSE06 some of the charge is in a band at a charge of 0, so that state is left out.", "These further numbers aren't settled. A state at a charge of 0 isn't counted, since some of the charge is in a band. If it is counted, then by HSE06's own states, at 0 and −1, (0/−1) lies 0.05 eV above the valence-band top. The energy of so spread a hole depends on the cell. At its one k-point, the perfect crystal's highest filled level lies 0.15 eV below the valence-band top, and the hole gains up to 0.09 eV by exchange with itself."], "on_the_method": {"known_error": "Only two deep acceptors' levels were checked, which were 0.06 and 0.13 eV deeper than measured."}}, "run_times": {"this_property": ["Our DFT code, r²SCAN single point (12 atoms, 48 k-points): 15 s on 4 vCPUs (Intel Xeon Platinum 8488C).", "Our DFT code, HSE06 single point with band energies (12 atoms, 81 k-points, bands at 3 k-points): 5.0 min on 16 vCPUs (Intel Xeon).", "Our DFT code, r²SCAN single point with band energies (12 atoms, 81 k-points, bands at 4 k-points): 9 s on 4 vCPUs (AMD EPYC).", "Our DFT code, r²SCAN DFPT permittivity and Born charges with their ground state (12 atoms, 48 k-points): 2.6 min on 16 vCPUs (AMD EPYC).", "Our DFT code, r²SCAN DFPT Γ-point phonons with their ground state (12 atoms, 48 k-points): 41 min on 16 vCPUs (Intel Xeon).", "pydefect, finite-size charge corrections, 9 runs: 2 to 3 s each on 4 vCPUs, summing to 20 s.", "Its runs, timed or not, include those on the perfect crystal, and the semilocal search for the defect's structures."]}}